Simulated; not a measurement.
{"formula": "Cs3Na2NpCl9", "space_group": "P-3m1", "property": "band gap", "method": {"name": "HSE06, without phonons or spin–orbit coupling", "program": "dft", "known_error": "We have no test on such magnets, and in our tests on four magnetic dioxides of actinides HSE06 missed the measured gap by 0.3 eV on average."}, "notes": ["The least direct gap is taken within one spin.", "Spin–orbit coupling, which is left out, splits a partly filled f shell, and may change this gap markedly.", "The remaining notes are on the crystal's structure and ground state.", "A partly filled 5f shell has several states in r²SCAN, and a calculation can end in one that is up to 0.1 eV per atom above the lowest, with another gap and another ranking of the magnetic orders.", "The ground state's moments on neptunium are the spins alone, without the orbital moments that spin–orbit coupling brings. The real moments on neptunium, and their order, may be quite different, or they may vanish.", "r²SCAN puts the filled 5f levels of neptunium too high and the empty ones too low, so the real gap may be much wider than r²SCAN's, as it was by 1.5 to 2 eV in our tests of three dioxides.", "r²SCAN+rVV10 can choose the wrong magnetic order, or give one to a crystal that really has none."], "caution": "Some of these results are doubtful; see the notes after them.", "values": {"band_gap_eV": 2.58, "gap_type": "indirect", "valence_top_at": "Γ", "conduction_bottom_at": "M", "least_direct_gap_eV": 2.63, "least_direct_gap_at": "M", "band_gap_with_spin_orbit_eV": null}, "structure": {"cell": {"a": 7.543, "c": 9.382}, "sites": [["Cs", "1a", 0, 0, 0], ["Cs", "2d", "1/3", "2/3", 0.285], ["Na", "2d", "1/3", "2/3", 0.8486], ["Np", "1b", 0, 0, 0.5], ["Cl", "3e", 0.5, 0, 0], ["Cl", "6i", 0.1636, 0.8364, 0.6579]], "relaxed_in": "r²SCAN+rVV10", "starting_structure": "a calculated one from the Alexandria database"}, "ground_state": {"method": "r²SCAN+rVV10", "program": "dft", "energy_above_hull_meV_per_atom": 34, "band_gap_eV": 1.41, "band_gap_with_spin_orbit_eV": 1.36, "magnetic_order": "ferromagnetic", "kind_of_order_is_decided_in_this_method": false}, "notes_on_the_results": {"notes": ["Both edges belong to the majority spin.", "HSE06's state is the lower of two that were found with the d or f orbitals filled differently, by 10 meV per atom.", "HSE06 with spin–orbit coupling isn't set up here for magnets. The change that the coupling makes in r²SCAN+rVV10 would leave a gap of 2.53 eV, but what it does to this partly filled shell there needn't hold in HSE06.", "The remaining notes are on the crystal's structure and ground state.", "The magnetic order is undecided, since the lowest states are too close to rank with confidence."]}, "run_times": {"this_property": ["HSE06 single point with band energies, 2 runs (15 atoms, 18 k-points, bands at 2 k-points, spin-polarised): 79 to 85 s each on 16 vCPUs (AMD EPYC).", "PBEsol+U single point, 2 runs (15 atoms, 9 k-points, spin-polarised): 13 to 17 s each on 4 vCPUs (Intel Xeon).", "PBEsol+U search for the lowest filling of the orbitals (15 atoms, 9 k-points, spin-polarised, light settings): 71 s on 4 vCPUs (Intel Xeon).", "Together these used 50 vCPU-minutes."]}}